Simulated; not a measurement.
{"formula": "HgCd2O3", "space_group": "R-3m", "property": "point defect", "of": {"defect": "Cl on O's site", "site": ["O", "3b", 0, 0, 0.5]}, "method": {"name": "HSE06 supercell at one k-point, with the atoms held where r²SCAN left them after a search in PBEsol, and corrected for its size", "program": "VASP 6.6.1, with our DFT code for the band gap and the permittivities, and pydefect 0.10.1 for the correction", "known_error": "Twenty donors' levels were 0.13 eV from measured ones on average, but the eight deeper than 0.1 eV were 0.3 off and the worst 1.2."}, "notes": ["Charges from +1 to −1 were calculated, in a supercell of 54 atoms whose images lie 10.3 Å apart. There, at one mean-value k-point, away from Γ, VASP relaxed eleven defect structures with PBEsol, and then, with r²SCAN, the best at each charge that the defect held. A relaxation stops, often at its first step in the second functional, once it is predicted to gain under 4 meV more in the first or 8 meV in the second, and that gain is counted. One that runs out of steps may have up to 50 meV left. The size correction (after Kumagai and Oba) uses a static permittivity of 11.8 to 12.6 by axis. Of two sites it is on the one that is lowest at a charge of +1, by 0.68 eV in PBEsol. Its other charges were started only there, and on another site its levels may differ.", "Only the nearest neighbours are listed, so longer bonds may be left out.", "A shallow level's depth isn't the hybrid's own, since the model takes its mass and permittivity from the study in r²SCAN.", "The remaining notes are on the crystal's structure and ground state.", "The gap of an oxide of Zn, Cd, In or tetravalent Sn in r²SCAN is often half the real one."], "caution": "Some of these results are doubtful; see the notes after them.", "structure": {"cell": {"a": 3.42, "c": 26.827}, "sites": [["Hg", "3a", 0, 0, 0], ["Cd", "6c", 0, 0, 0.2161], ["O", "3b", 0, 0, 0.5], ["O", "6c", 0, 0, 0.0736]], "relaxed_in": "r²SCAN", "starting_structure": "a calculated one from the Alexandria database"}, "values": {"host_band_gap_eV": 1.31, "stable_charges": [1, 0], "further_charges_may_be_stable": true, "transition_levels": [{"charges": "+1/0", "above_valence_band_eV": 1.3, "below_conduction_band_eV": 0.02, "kind": "shallow donor"}]}, "ground_state": {"method": "r²SCAN", "program": "our DFT code", "energy_above_hull_meV_per_atom": 7, "magnetic_order": "none"}, "notes_on_the_results": {"notes": ["VASP then ran HSE06 on two of the defect's structures and on the perfect cell, with the atoms held. Those are the states that were stable in r²SCAN or might become so, and the hybrid hasn't tested any other charge. The valence-band top is the perfect cell's highest level, moved by r²SCAN's step from its k-point to the true top, and the gap of 1.3 eV is HSE06's by our DFT code. These values leave out spin–orbit coupling, which widens the ground state's gap by 0.03 eV.", "As the Fermi level rises through the gap, the defect's charge goes from +1 to 0. (+1/0) is shallow: no deeper state of its electron was found, and a hydrogen-like model with a calculated band mass of 0.2 free-electron masses binds it by roughly 0.019 eV. No negative state was found to be stable in the gap.", "Counting from the valence-band top, the study from r²SCAN's energies, in the same gap, has (+1/0) shallow, about 0.019 eV from the conduction-band bottom by a hydrogen-like model.", "At a charge of +1, it has 6 Cd at 2.60 Å and 4 O at 3.12 Å, where O had 6 Cd at 2.38 Å and 4 O at 3.18 Å.", "In HSE06 some of the charge is in a band at a charge of 0, so that state is left out.", "At a charge of −1 the extra electrons spread widely from each of the search's usual starting structures that settled in PBEsol, whose conduction band lies too low. So four distorted starting structures were relaxed again at a k-point where that band lies 0.92 eV higher. None gave a settled structure with those electrons localised in the gap. A DX centre isn't ruled out.", "These further numbers aren't settled. A state at a charge of 0 isn't counted, since some of the charge is in a band. If it is counted, then by HSE06's own states, at +1 and 0, (+1/0) lies 0.66 eV inside the conduction band. The energy of so spread an electron depends on the cell. At its one k-point, the perfect crystal's lowest empty level lies 0.91 eV above the conduction-band bottom, and the electron gains up to 0.16 eV by exchange with itself."]}, "run_times": {"this_property": ["Our DFT code, r²SCAN single point (6 atoms, 98 k-points): 15 s on 4 vCPUs (Intel Xeon).", "Our DFT code, HSE06 single point with band energies, 2 runs (6 atoms, 169 k-points): 24 s (bands at 1 k-point) and 40 s (bands at 3 k-points) on 16 vCPUs (AMD EPYC).", "Our DFT code, r²SCAN single point with band energies (6 atoms, 432 k-points, bands at 4 k-points): 6 s on 4 vCPUs (AMD EPYC).", "Our DFT code, r²SCAN DFPT Γ-point phonons, permittivity and Born charges with their ground state (6 atoms, 512 k-points, 1,352-point k-mesh for the density and further k-points of its own for the field's response): 15 min on 4 vCPUs (Intel Xeon Platinum 8488C).", "pydefect, finite-size charge corrections, 11 runs: 2 s each on 4 vCPUs, summing to 22 s.", "Its runs, timed or not, include those on the perfect crystal, and the semilocal search for the defect's structures."]}}